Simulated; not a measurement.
{"formula": "TlScSb2O8", "space_group": "Cmmm", "property": "effective masses", "method": {"name": "r²SCAN without spin–orbit coupling or phonons, as the bare bands' conductivity masses, averaged over each edge's carriers at 300 K", "program": "The DFT code and BoltzTraP2 26.3.1", "known_error": "In our tests against HSE06 with spin–orbit coupling, r²SCAN's mean masses were 8% off for the electrons of 12 semiconductors and 13% off for the holes of nine, which were mostly too light."}, "notes": ["A carrier's mass is the harmonic mean over directions.", "The distance to the next band is the least at one k-point, among the states within 0.1 eV of the edge.", "The remaining notes are on the crystal's structure and ground state.", "The gap in r²SCAN is typically 20 to 30% too narrow, by our tests."], "structure": {"cell": {"a": 6.728, "b": 7.022, "c": 6.358}, "sites": [["Tl", "2a", 0, 0, 0], ["Sc", "2d", 0, 0, 0.5], ["Sb", "4l", 0, 0.5, 0.2537], ["O", "4i", 0, 0.3229, 0], ["O", "4j", 0, 0.3134, 0.5], ["O", "8o", 0.211, 0, 0.2646]], "relaxed_in": "r²SCAN", "starting_structure": "a calculated one from the Alexandria database"}, "values": {"electron_mass_mₑ": 0.3, "electron_masses_by_direction_mₑ": {"along c": 0.26, "along a": 0.29, "along b": 0.37}, "electron_density_of_states_mass_mₑ": 0.3, "effective_density_of_conduction_states_at_300_K_per_cm3": 4.1e+18, "conduction_bottom_at": "Γ", "distance_to_the_next_conduction_band_eV": 2.54, "hole_mass_mₑ": 2.0, "hole_masses_by_direction_mₑ": {"along a": 1.4, "along c": 2.4, "along b": 2.5}, "hole_density_of_states_mass_mₑ": 2.1, "effective_density_of_valence_states_at_300_K_per_cm3": 7.7e+19, "valence_top_at": "Γ", "distance_to_the_next_valence_band_eV": 0.27}, "ground_state": {"method": "r²SCAN", "program": "dft", "energy_above_hull_meV_per_atom": 36, "magnetic_order": "none"}, "run_times": {"this_property": ["r²SCAN single point with band energies, 2 runs (12 atoms, 72 k-points): 15 s (bands at 75 k-points) and 17 s (bands at 86 k-points) on 4 vCPUs (Intel Xeon).", "r²SCAN single point with band energies, 4 runs (12 atoms, 72 k-points): from 5 s (bands at 320 k-points) to 11 s (bands at 278 k-points) on 16 vCPUs, summing to 28 s.", "BoltzTraP2, band interpolation and Boltzmann transport (12 atoms, 4 bands, 550 irreducible k-points): 23 s on 4 vCPUs (AMD EPYC).", "Together these used 11 vCPU-minutes."]}}